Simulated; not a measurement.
{"material": "amorphous SiO₂/largely crystalline HfO₂ with an oxide layer of 75% Sm and 25% Ti", "family": "dipole layers between amorphous silica and largely crystalline hafnia", "design": {"dopant": "Ti", "codopant": "Sm", "share": 75}, "added_cations_1e14_per_cm2": {"Sm": 5.44, "Ti": 1.81}, "method": "Learned potentials made this structure. NEP89 quenched the two films, and PET-MAD relaxed them, and then, with every mass set to 25 u, melted the middle of the stack at 5000 K, held it at 3200 K for 4.5 ps, cooled it to 1400 K in 9 ps and then to 100 K, and relaxed it. r²SCAN in our DFT code at 500 eV (PAW, Γ point, dipole correction) then relaxed it for up to 12 steps, towards 0.12 eV/Å. Atoms tagged 0 stayed where the potentials put them, and those tagged 2 moved as one body. The undoped stacks' and crystalline oxides' values were calculated beforehand in our DFT code, with the same PAW files. A threshold shift is the vacuum step of a blank, which is the same stack with a layer of HfO₂, less this stack's. The learned potential is poor for open 4f shells, so it melted Y in place of Sm, and only the DFT relaxation tells the two apart. There Sm is trivalent, with its 4f electrons held in the core, so their levels are left out of the gap.", "check_against_measurements": "This method missed its check: for six elements, differences between mean shifts were 0.32 V off, where 0.25 was allowed and predicting no change gives 0.44. That supports a large change's direction, and not its size. The other quantities are unchecked. No measured shift was compared for Sm. Measured with Ti alone, in other stacks: about +0.25 V for 1 nm of its oxide (Maeng et al., Applied Physics Letters 96, 082905, 2010).", "limits": "There is no silicon channel, gate metal or fixed charge, and the layer was put at the interface by hand. The potentials have no explicit long-range electrostatics. PET-MAD's energies favour large dipoles more than r²SCAN's do, so it probably exaggerates differences between layers. The slab's free faces can set its gap. The melt's height is fixed by an assumed volume for each oxide, which the added thickness mostly repeats.", "note": "This is one small glass. Its step scatters from glass to glass by 0.6 to 1.2 V, depending on the layer, so only the mean of many is a prediction. A state's shares are as our DFT code divides it among the atoms, and another division would give other shares.", "caution": "Some of these results are doubtful; see the notes after them.", "zero_of_the_shifts": "The blank only adds HfO₂ to HfO₂, which should shift nothing, yet its vacuum step lies 0.26 ± 0.05 V from that of the stack with no layer, for an unknown cause. So the zero of these shifts is unsure by about that much, and those from the blank were mostly more negative than the measured ones.", "threshold_shift_of_all_cells_V": {"mean": -0.375, "standard_error": 0.073, "cells": 128, "mean_from_the_stack_with_no_layer": -0.11}, "r2SCAN": {"vacuum_step_hafnia_less_silica_eV": -0.137, "slab_gap_eV": 3.175, "highest_filled_state_shares": {"Si": 0.0, "O": 0.96, "Hf": 0.04, "Sm": 0.0, "Ti": 0.0}, "lowest_empty_state_shares": {"Si": 0.02, "O": 0.21, "Hf": 0.0, "Sm": 0.02, "Ti": 0.75}, "threshold_shift_V": -1.956, "largest_force_left_eV_per_angstrom": 0.168, "dopants": {"Sm": {"effective_coordination_number": 5.73, "oxygen_bond_angstrom": 2.338, "share_of_its_oxygens_on_Si": 0.46, "share_of_its_oxygens_on_Hf": 0.46}, "Ti": {"effective_coordination_number": 4.03, "oxygen_bond_angstrom": 1.863, "share_of_its_oxygens_on_Si": 0.4, "share_of_its_oxygens_on_Hf": 0.3}}, "Si_O_Si_bridges": 40, "oxygens_on_one_Si": 17, "O_O_bonds": 0}, "structure_from_the_learned_potentials": {"cell_angstrom": [10.5, 10.5, 29.0], "elements": "Si O Si Si Si O O O O Si O O Si O O O O O Si O O Si O O Si Si O Si O Si O O O O Si O O Si O Si O O O Si Si O Si Si Si O Si O O O Si O O O O O O O O Si O O O O O Si O O O Hf Hf Hf Hf Hf Hf O Hf O Hf O O O O O Hf Hf O O O O Hf O O O Hf O O O O O Hf O O O O Hf Hf Hf Hf O O O O O O O O Hf O Hf O O O Hf O O O O Hf O O O O Hf O Hf O O Hf O O Sm O O Ti O O Sm Sm O O O Sm O O Sm O O O Sm Ti", "tags": "111101100011101111100011001001100010010001111001001111000110010000110111121221211111212122211222211112121211212212112211112112211122112222221222111111111111111111111", "positions_angstrom": [[0.108, 7.555, 11.392], [0.878, 6.285, 14.832], [5.509, 8.616, 10.883], [2.096, 6.988, 9.425], [8.864, 7.868, 6.356], [0.086, 0.489, 11.848], [1.31, 5.579, 9.687], [5.533, 2.681, 6.694], [7.373, 4.471, 6.054], [2.384, 2.802, 8.909], [10.354, 8.131, 12.894], [9.477, 4.144, 10.216], [9.369, 2.864, 13.799], [10.433, 10.126, 8.585], [4.374, 9.456, 10.019], [8.914, 1.266, 9.83], [9.462, 7.917, 10.263], [3.262, 1.568, 9.765], [8.104, 7.523, 9.439], [9.747, 3.645, 5.405], [7.304, 3.575, 8.498], [9.928, 2.061, 5.785], [8.934, 2.508, 12.251], [1.64, 7.817, 10.801], [4.35, 5.27, 8.814], [6.373, 3.944, 7.204], [1.25, 6.84, 17.394], [0.784, 9.171, 7.572], [3.167, 4.187, 8.694], [4.822, 5.633, 11.853], [3.41, 5.764, 12.626], [6.188, 0.344, 5.675], [8.029, 0.079, 7.52], [1.421, 7.861, 8.258], [0.496, 4.525, 10.694], [2.064, 2.247, 7.446], [4.922, 0.519, 8.028], [6.323, 0.569, 12.02], [10.311, 8.581, 6.436], [8.949, 4.845, 6.186], [3.718, 6.763, 8.893], [2.442, 4.628, 16.038], [4.835, 2.442, 15.435], [8.496, 4.583, 9.044], [4.585, 0.531, 9.581], [1.906, 10.106, 6.889], [2.13, 1.106, 6.313], [9.147, 1.109, 11.439], [5.07, 1.144, 6.528], [5.334, 5.141, 7.545], [8.89, 9.189, 16.989], [7.098, 2.63, 18.295], [5.755, 1.077, 10.553], [7.766, 5.946, 9.571], [7.746, 10.481, 5.915], [3.649, 1.097, 5.729], [9.071, 6.394, 5.681], [4.938, 5.015, 10.33], [5.869, 1.59, 13.141], [9.815, 1.931, 7.414], [0.899, 1.515, 5.314], [10.243, 9.365, 16.065], [9.45, 4.824, 7.744], [9.256, 0.728, 8.353], [8.181, 7.773, 7.841], [7.981, 8.925, 5.475], [5.846, 4.819, 12.809], [7.893, 0.202, 11.948], [8.751, 1.072, 5.198], [1.15, 5.594, 16.323], [6.853, 8.391, 10.026], [1.12, 2.975, 9.832], [1.816, 6.506, 20.112], [7.05, 9.168, 23.373], [3.509, 0.545, 19.248], [8.8, 6.584, 22.274], [5.298, 1.332, 22.272], [3.54, 5.418, 19.698], [5.298, 6.581, 22.276], [9.939, 5.028, 19.126], [5.318, 2.924, 17.394], [8.801, 1.191, 20.221], [10.437, 7.067, 19.231], [8.37, 6.477, 14.746], [1.797, 10.463, 23.743], [8.712, 7.007, 20.224], [0.053, 5.175, 21.795], [2.16, 3.928, 19.37], [0.049, 9.17, 23.374], [1.798, 6.582, 22.279], [0.045, 10.424, 21.79], [3.554, 2.039, 17.996], [10.358, 2.472, 18.612], [3.547, 10.419, 21.788], [0.049, 3.918, 23.376], [7.05, 2.445, 21.984], [1.796, 2.768, 23.8], [5.231, 1.139, 20.116], [6.904, 7.204, 19.198], [1.315, 0.439, 17.742], [5.32, 7.538, 15.022], [8.8, 8.019, 23.801], [8.866, 10.466, 18.035], [5.298, 10.46, 23.745], [7.052, 0.634, 19.256], [0.05, 7.701, 21.984], [5.764, 0.661, 17.564], [3.559, 9.428, 17.957], [8.797, 10.461, 23.749], [1.679, 9.031, 17.125], [8.8, 1.333, 22.274], [3.549, 9.168, 23.372], [0.426, 3.691, 20.093], [1.798, 8.022, 23.802], [3.272, 2.665, 13.24], [5.229, 6.537, 20.142], [7.051, 10.418, 21.788], [3.548, 7.694, 21.987], [6.156, 4.516, 15.879], [6.677, 9.187, 19.087], [2.73, 0.039, 13.073], [5.511, 9.352, 16.756], [0.048, 2.452, 21.981], [6.681, 6.457, 16.012], [0.051, 4.442, 16.608], [7.05, 7.695, 21.985], [8.796, 5.21, 23.746], [6.135, 3.359, 14.161], [0.674, 8.953, 19.109], [5.69, 7.445, 17.51], [5.299, 2.768, 23.798], [3.545, 5.167, 21.792], [10.498, 0.377, 19.368], [1.766, 1.213, 20.173], [7.046, 5.169, 21.79], [3.548, 2.445, 21.985], [5.297, 5.21, 23.748], [3.547, 3.917, 23.376], [8.8, 2.769, 23.802], [1.796, 1.334, 22.27], [4.589, 4.492, 18.344], [5.299, 8.02, 23.799], [7.049, 3.916, 23.374], [1.798, 5.211, 23.755], [10.425, 1.791, 14.342], [2.187, 4.468, 13.774], [1.177, 3.804, 11.986], [9.074, 7.815, 17.832], [3.671, 1.191, 14.441], [5.06, 7.274, 11.64], [4.659, 10.154, 15.071], [1.951, 1.718, 11.743], [3.91, 8.518, 13.81], [7.478, 9.072, 16.185], [8.005, 2.957, 14.687], [2.205, 8.816, 15.223], [0.652, 10.152, 14.126], [5.645, 9.574, 12.223], [10.42, 5.953, 11.763], [8.67, 3.982, 17.631], [9.964, 4.39, 13.821], [2.246, 1.28, 15.426], [7.488, 5.75, 17.833], [1.605, 2.599, 17.103], [9.839, 6.235, 13.803]]}, "structure_after_r2SCAN": {"cell_angstrom": [10.5, 10.5, 29.0], "elements": "Si O Si Si Si O O O O Si O O Si O O O O O Si O O Si O O Si Si O Si O Si O O O O Si O O Si O Si O O O Si Si O Si Si Si O Si O O O Si O O O O O O O O Si O O O O O Si O O O Hf Hf Hf Hf Hf Hf O Hf O Hf O O O O O Hf Hf O O O O Hf O O O Hf O O O O O Hf O O O O Hf Hf Hf Hf O O O O O O O O Hf O Hf O O O Hf O O O O Hf O O O O Hf O Hf O O Hf O O Sm O O Ti O O Sm Sm O O O Sm O O Sm O O O Sm Ti", "tags": "111101100011101111100011001001100010010001111001001111000110010000110111121221211111212122211222211112121211212212112211112112211122112222221222111111111111111111111", "positions_angstrom": [[0.094, 7.607, 11.327], [0.768, 6.161, 14.639], [5.511, 8.58, 10.818], [2.106, 6.995, 9.423], [8.864, 7.868, 6.356], [-0.069, 0.392, 11.82], [1.314, 5.599, 9.67], [5.533, 2.681, 6.694], [7.373, 4.471, 6.054], [2.384, 2.802, 8.909], [10.315, 8.159, 12.818], [9.477, 4.122, 10.213], [9.278, 2.91, 13.716], [10.433, 10.126, 8.585], [4.353, 9.411, 9.965], [8.842, 1.249, 9.808], [9.463, 7.991, 10.202], [3.213, 1.527, 9.724], [8.103, 7.541, 9.429], [9.747, 3.645, 5.405], [7.304, 3.575, 8.498], [9.928, 2.061, 5.785], [8.801, 2.419, 12.217], [1.651, 7.853, 10.788], [4.35, 5.27, 8.814], [6.373, 3.944, 7.204], [0.95, 6.811, 17.248], [0.784, 9.171, 7.572], [3.167, 4.187, 8.694], [4.848, 5.59, 11.778], [3.387, 5.861, 12.425], [6.188, 0.344, 5.675], [8.029, 0.079, 7.52], [1.421, 7.861, 8.258], [0.47, 4.6, 10.717], [2.064, 2.247, 7.446], [4.922, 0.519, 8.028], [6.221, 0.484, 12.046], [10.311, 8.581, 6.436], [8.949, 4.845, 6.186], [3.718, 6.763, 8.893], [2.27, 4.658, 16.077], [4.682, 2.576, 15.355], [8.497, 4.584, 9.052], [4.538, 0.503, 9.575], [1.906, 10.106, 6.889], [2.13, 1.106, 6.313], [9.015, 1.031, 11.412], [5.07, 1.144, 6.528], [5.334, 5.141, 7.545], [8.561, 9.113, 16.796], [6.732, 2.604, 18.277], [5.653, 1.059, 10.602], [7.789, 5.961, 9.588], [7.746, 10.481, 5.915], [3.649, 1.097, 5.729], [9.071, 6.394, 5.681], [4.986, 4.945, 10.277], [5.81, 1.434, 13.237], [9.815, 1.931, 7.414], [0.899, 1.515, 5.314], [9.918, 9.384, 15.91], [9.45, 4.824, 7.744], [9.256, 0.728, 8.353], [8.181, 7.773, 7.841], [7.981, 8.925, 5.475], [5.736, 4.668, 12.765], [7.781, 0.106, 11.904], [8.751, 1.072, 5.198], [0.92, 5.569, 16.183], [6.866, 8.45, 9.965], [1.132, 3.03, 9.842], [1.378, 6.484, 19.932], [6.586, 9.17, 23.174], [3.026, 0.473, 19.209], [8.336, 6.586, 22.075], [4.834, 1.334, 22.072], [3.077, 5.369, 19.508], [4.834, 6.584, 22.076], [9.514, 5.006, 18.891], [4.937, 2.798, 17.396], [8.404, 1.181, 20.037], [9.996, 7.017, 19.07], [8.293, 6.719, 14.645], [1.333, 10.465, 23.543], [8.254, 7.035, 20.024], [-0.411, 5.177, 21.596], [1.678, 3.906, 19.127], [-0.415, 9.173, 23.175], [1.334, 6.584, 22.079], [-0.418, 10.427, 21.59], [3.197, 1.925, 17.92], [9.928, 2.406, 18.369], [3.083, 10.422, 21.588], [-0.415, 3.92, 23.176], [6.586, 2.447, 21.784], [1.332, 2.771, 23.6], [4.797, 1.109, 19.937], [6.41, 7.138, 19.056], [0.981, 0.356, 17.602], [5.07, 7.076, 14.668], [8.336, 8.022, 23.602], [8.461, 10.359, 17.875], [4.834, 10.463, 23.545], [6.659, 0.61, 19.154], [-0.414, 7.703, 21.784], [5.49, 0.683, 17.413], [3.222, 9.392, 17.899], [8.333, 10.463, 23.549], [1.37, 8.937, 17.052], [8.336, 1.335, 22.074], [3.085, 9.17, 23.173], [-0.063, 3.639, 19.849], [1.335, 8.024, 23.603], [3.312, 2.544, 13.102], [4.712, 6.553, 19.96], [6.587, 10.42, 21.589], [3.084, 7.696, 21.787], [6.386, 4.531, 15.697], [6.217, 9.152, 18.854], [2.672, -0.036, 12.996], [5.167, 9.347, 16.802], [-0.416, 2.455, 21.782], [6.535, 6.586, 15.845], [-0.211, 4.442, 16.378], [6.586, 7.697, 21.785], [8.332, 5.213, 23.546], [6.154, 3.275, 14.159], [0.281, 8.914, 18.983], [5.269, 7.387, 17.29], [4.835, 2.771, 23.599], [3.081, 5.17, 21.593], [10.071, 0.323, 19.174], [1.288, 1.246, 19.998], [6.582, 5.171, 21.591], [3.084, 2.448, 21.785], [4.833, 5.212, 23.549], [3.083, 3.919, 23.176], [8.336, 2.771, 23.602], [1.332, 1.336, 22.071], [4.258, 4.408, 18.28], [4.835, 8.022, 23.599], [6.585, 3.919, 23.174], [1.335, 5.214, 23.555], [10.603, 2.106, 14.176], [2.445, 4.438, 13.797], [1.123, 3.92, 12.048], [8.833, 7.721, 17.562], [3.633, 1.052, 14.32], [5.209, 7.178, 11.505], [4.506, 9.97, 14.986], [1.79, 1.73, 11.724], [3.654, 8.309, 13.628], [7.115, 8.901, 16.053], [8.011, 2.671, 14.726], [1.978, 8.733, 15.183], [0.516, 10.182, 14.082], [5.55, 9.491, 12.189], [10.359, 6.014, 11.643], [8.228, 3.94, 17.248], [9.387, 4.516, 13.574], [2.219, 1.155, 15.315], [7.114, 5.803, 17.738], [1.25, 2.557, 16.897], [9.679, 6.296, 13.675]]}, "notes_on_the_results": {"known_limit": "Where our DFT code holds a lanthanide's 4f shell in the core, it uses pslibrary's PAW files with an added f projector. That projector was set by agreement with VASP, so a repeat in VASP isn't wholly independent. "}, "run_times": ["melt and quench of 2 cells with the learned potential PET-MAD, 64 runs (165 atoms): 2,816 to 5,030 s each on 4 vCPUs (AMD EPYC, Intel Xeon).", "r²SCAN relaxation in our DFT code, 128 runs (165 atoms): 167 to 1,316 s each on 16 vCPUs (AMD EPYC, Intel Xeon).", "HSE06 single point in our DFT code, 4 runs (165 atoms): 504 to 948 s each on 16 vCPUs (AMD EPYC, Intel Xeon)."]}